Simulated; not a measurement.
{"material": "amorphous SiO₂/largely crystalline HfO₂ with an oxide layer of 50% In and 50% Li, at 3.6×10¹⁴ cations/cm²", "family": "thinner and thicker dipole layers between amorphous silica and largely crystalline hafnia", "design": {"dopant": "Li", "codopant": "In", "share": 50, "cations": 4}, "added_cations_1e14_per_cm2": {"In": 1.81, "Li": 1.81}, "method": "Learned potentials made this structure. NEP89 quenched the two films, and PET-MAD relaxed them, and then, with every mass set to 25 u, melted the middle of the stack at 5000 K, held it at 3200 K for 4.5 ps, cooled it to 1400 K in 9 ps and then to 100 K, and relaxed it. r²SCAN at 500 eV (PAW, Γ point, dipole correction) then relaxed it for up to 12 steps, towards 0.12 eV/Å. Atoms tagged 0 stayed where the potentials put them, and those tagged 2 moved as one body. The undoped stacks' and crystalline oxides' values were calculated beforehand in the DFT code, with the same PAW files. A threshold shift is the vacuum step of a blank, which is the same stack with a layer of HfO₂, less this stack's. The blank's layer has as many cations as this one. What HSE06 adds to the blank is taken from a blank with eight. No cell was tested for whether bonds still join the silica to the hafnia.", "check_against_measurements": "At this dose the method failed its check. With La, Al and Y, mean shifts from the blank were 0.165 V off, where predicting no shift gives 0.166, though the three came out in the measured order. From the stack with no layer, which wasn't the check's zero, they were 0.05 V off. The measured values were interpolated or scaled from other doses, and the other elements and quantities are unchecked at this one. No measured shift was compared for In. No measured shift was compared for Li.", "limits": "There is no silicon channel, gate metal or fixed charge, and the layer was put at the interface by hand. The potentials have no explicit long-range electrostatics. PET-MAD's energies favour large dipoles more than r²SCAN's do, so it probably exaggerates differences between layers. The slab's free faces can set its gap. The melt's height is fixed by an assumed volume for each oxide, which the added thickness mostly repeats.", "note": "This is one small glass. Its step scatters from glass to glass by 0.6 to 1.2 V, depending on the layer, so only the mean of many is a prediction. A state's shares are as the DFT code divides it among the atoms, and another division would give other shares.", "zero_of_the_shifts": "The blank only adds HfO₂ to HfO₂, which should shift nothing, yet its vacuum step lies 0.21 ± 0.05 V from that of the stack with no layer, for an unknown cause. So the zero of these shifts is unsure by about that much, and those from the blank were mostly more negative than the measured ones.", "threshold_shift_of_all_cells_V": {"mean": -0.477, "standard_error": 0.083, "cells": 128, "mean_from_the_stack_with_no_layer": -0.264}, "r2SCAN": {"vacuum_step_hafnia_less_silica_eV": -0.929, "slab_gap_eV": 3.796, "highest_filled_state_shares": {"O": 0.95, "Si": 0.0, "Hf": 0.05, "Li": 0.0, "In": 0.0}, "lowest_empty_state_shares": {"O": 0.55, "Si": 0.04, "Hf": 0.11, "Li": 0.01, "In": 0.3}, "threshold_shift_V": 0.244, "largest_force_left_eV_per_angstrom": 0.049, "dopants": {"In": {"effective_coordination_number": 4.89, "oxygen_bond_angstrom": 2.14, "share_of_its_oxygens_on_Si": 0.5, "share_of_its_oxygens_on_Hf": 0.62}, "Li": {"effective_coordination_number": 2.56, "oxygen_bond_angstrom": 1.909, "share_of_its_oxygens_on_Si": 0.8, "share_of_its_oxygens_on_Hf": 0.8}}, "Si_O_Si_bridges": 42, "oxygens_on_one_Si": 12, "O_O_bonds": 0}, "structure_from_the_learned_potentials": {"cell_angstrom": [10.5, 10.5, 28.0], "elements": "O O O Si O Si Si Si O O O O O O Si O Si Si O O O O O O Si O Si O O Si Si Si O Si O O O Si Si O O O O O O O O Si O O O Si O Si O O O O O O Si O Si O Si O Si O Si O Si O O O O O O O Hf O O O O O O Hf Hf Hf O Hf O Hf O O Hf O O O O O O O O O O Hf O O Hf O O O O Hf O Hf Hf O O O O Hf O Hf O O Hf O O O Hf Hf O O Hf Hf Hf Hf O Hf Hf O O Hf Li O In O O Li O In", "tags": "10100011111111100111100011000101010111110011101110101110000000100111000011211211212212221111122212121121122211221111222221211221111121222221222111111111", "positions_angstrom": [[3.898, 7.877, 14.443], [4.009, 0.845, 6.09], [9.367, 1.782, 13.25], [4.506, 9.771, 6.204], [3.148, 3.468, 6.557], [2.521, 4.906, 7.153], [1.382, 6.914, 11.248], [9.561, 2.938, 9.55], [4.927, 1.479, 11.457], [9.147, 8.453, 10.375], [7.957, 4.096, 13.398], [7.98, 0.241, 15.345], [3.758, 9.902, 12.743], [8.292, 7.726, 12.716], [1.94, 2.124, 10.599], [4.399, 2.02, 8.45], [7.486, 9.611, 6.396], [3.41, 4.856, 10.096], [2.855, 0.816, 10.133], [3.093, 3.332, 10.517], [6.544, 8.927, 14.112], [7.993, 0.663, 6.254], [10.472, 0.589, 6.639], [8.596, 8.468, 5.982], [4.463, 0.864, 12.914], [7.592, 6.26, 10.678], [9.773, 7.464, 6.537], [3.448, 8.718, 5.493], [9.188, 4.302, 8.667], [4.46, 1.008, 9.888], [3.411, 1.947, 7.152], [8.853, 7.156, 11.312], [0.634, 7.739, 5.648], [9.216, 3.292, 12.736], [2.069, 1.305, 7.81], [0.34, 0.485, 15.288], [1.068, 6.134, 17.014], [6.454, 10.259, 15.042], [2.976, 8.617, 13.365], [9.039, 3.252, 11.074], [2.666, 6.396, 6.445], [0.243, 10.16, 9.035], [5.692, 0.788, 14.003], [10.319, 6.48, 11.609], [2.153, 5.62, 10.742], [9.349, 5.873, 6.465], [5.498, 10.199, 9.844], [1.049, 9.519, 15.437], [1.254, 8.046, 10.117], [8.902, 1.745, 8.533], [4.915, 5.391, 10.662], [9.834, 4.478, 7.178], [2.395, 7.505, 12.346], [5.98, 6.657, 10.545], [0.662, 2.618, 9.672], [1.863, 9.152, 7.333], [10.144, 7.732, 8.114], [6.03, 9.548, 5.623], [9.42, 3.087, 6.373], [0.948, 4.583, 7.327], [9.185, 1.55, 6.933], [3.348, 5.159, 8.51], [6.711, 7.708, 13.123], [7.209, 9.273, 7.959], [2.166, 7.961, 6.219], [3.436, 1.907, 13.684], [10.437, 8.632, 9.4], [5.786, 7.735, 11.759], [1.078, 0.036, 7.695], [4.611, 9.432, 7.802], [5.838, 8.989, 8.757], [5.655, 7.423, 9.145], [10.235, 8.756, 16.014], [1.56, 9.15, 13.972], [1.554, 4.294, 22.454], [5.531, 4.214, 18.89], [3.065, 7.955, 18.755], [3.993, 0.784, 22.504], [8.519, 2.958, 18.296], [10.382, 3.868, 18.822], [1.589, 2.547, 20.498], [4.638, 2.348, 16.543], [1.553, 0.794, 22.451], [6.806, 7.788, 22.455], [0.327, 0.528, 18.56], [5.431, 4.288, 20.981], [0.182, 4.29, 20.979], [8.099, 6.037, 22.079], [8.399, 8.976, 17.703], [9.7, 7.23, 17.384], [9.804, 2.261, 16.969], [2.5, 6.114, 18.393], [1.658, 2.991, 15.824], [3.996, 4.286, 22.505], [5.43, 0.786, 20.982], [9.243, 0.789, 22.507], [4.176, 6.016, 17.236], [1.591, 9.538, 20.497], [6.487, 6.397, 16.252], [9.246, 4.288, 22.504], [9.375, 5.844, 15.563], [5.844, 7.876, 18.826], [9.562, 2.541, 20.689], [2.714, 3.888, 18.327], [0.11, 3.979, 13.437], [8.097, 9.536, 22.08], [9.567, 9.542, 20.691], [4.314, 2.536, 20.691], [6.596, 9.73, 18.299], [2.203, 9.492, 16.518], [6.841, 6.039, 20.496], [9.565, 6.039, 20.686], [0.398, 7.958, 18.814], [4.342, 2.502, 18.422], [5.798, 9.91, 16.464], [7.586, 4.996, 15.247], [8.096, 2.538, 22.082], [4.315, 9.535, 20.689], [6.842, 9.533, 20.498], [6.805, 4.29, 22.452], [1.555, 7.787, 22.448], [4.614, 6.237, 15.28], [1.592, 6.035, 20.492], [9.319, 0.182, 16.909], [6.347, 6.293, 13.789], [4.316, 6.036, 20.689], [0.18, 0.792, 20.981], [5.397, 0.804, 18.926], [2.761, 1.152, 18.376], [5.364, 4.323, 14.738], [2.073, 9.636, 18.492], [1.184, 2.504, 17.97], [9.247, 7.787, 22.501], [7.95, 1.004, 18.198], [0.182, 7.788, 20.976], [5.434, 7.786, 20.982], [2.846, 6.036, 22.077], [2.845, 2.538, 22.08], [3.995, 7.786, 22.505], [6.336, 6.022, 18.245], [2.847, 9.535, 22.079], [6.839, 2.537, 20.499], [6.802, 0.787, 22.452], [3.722, 3.235, 15.121], [6.146, 4.505, 12.863], [2.891, 5.136, 14.815], [0.794, 4.994, 15.229], [7.521, 3.842, 16.87], [1.385, 1.726, 12.011], [9.016, 0.154, 13.813], [8.313, 6.11, 18.204], [0.906, 1.982, 13.931]]}, "structure_after_r2SCAN": {"cell_angstrom": [10.5, 10.5, 28.0], "elements": "O O O Si O Si Si Si O O O O O O Si O Si Si O O O O O O Si O Si O O Si Si Si O Si O O O Si Si O O O O O O O O Si O O O Si O Si O O O O O O Si O Si O Si O Si O Si O Si O O O O O O O Hf O O O O O O Hf Hf Hf O Hf O Hf O O Hf O O O O O O O O O O Hf O O Hf O O O O Hf O Hf Hf O O O O Hf O Hf O O Hf O O O Hf Hf O O Hf Hf Hf Hf O Hf Hf O O Hf Li O In O O Li O In", "tags": "10100011111111100111100011000101010111110011101110101110000000100111000011211211212212221111122212121121122211221111222221211221111121222221222111111111", "positions_angstrom": [[3.664, 7.907, 14.44], [4.009, 0.845, 6.09], [9.076, 1.632, 13.111], [4.506, 9.771, 6.204], [3.148, 3.468, 6.557], [2.521, 4.906, 7.153], [1.28, 6.866, 11.225], [9.515, 2.932, 9.538], [4.837, 1.462, 11.435], [9.075, 8.438, 10.361], [7.604, 3.911, 13.293], [7.666, 0.202, 15.279], [3.542, 9.86, 12.637], [8.167, 7.678, 12.702], [1.862, 2.104, 10.59], [4.399, 2.02, 8.45], [7.486, 9.611, 6.396], [3.337, 4.836, 10.094], [2.802, 0.812, 10.112], [3.022, 3.317, 10.54], [6.367, 8.829, 14.076], [7.993, 0.663, 6.254], [10.472, 0.589, 6.639], [8.596, 8.468, 5.982], [4.265, 0.811, 12.835], [7.521, 6.226, 10.659], [9.773, 7.464, 6.537], [3.448, 8.718, 5.493], [9.188, 4.302, 8.667], [4.414, 0.999, 9.871], [3.411, 1.947, 7.152], [8.762, 7.137, 11.299], [0.634, 7.739, 5.648], [8.905, 3.164, 12.659], [2.069, 1.305, 7.81], [0.014, 0.36, 15.223], [0.673, 6.005, 16.887], [6.167, 10.166, 14.974], [2.766, 8.604, 13.316], [8.863, 3.186, 11.002], [2.666, 6.396, 6.445], [0.243, 10.16, 9.035], [5.462, 0.695, 13.925], [10.22, 6.446, 11.587], [2.043, 5.588, 10.67], [9.349, 5.873, 6.465], [5.477, 10.206, 9.832], [0.677, 9.367, 15.299], [1.184, 8.045, 10.144], [8.902, 1.745, 8.533], [4.836, 5.374, 10.669], [9.834, 4.478, 7.178], [2.285, 7.405, 12.348], [5.916, 6.631, 10.532], [0.619, 2.649, 9.653], [1.863, 9.152, 7.333], [10.144, 7.732, 8.114], [6.03, 9.548, 5.623], [9.42, 3.087, 6.373], [0.948, 4.583, 7.327], [9.185, 1.55, 6.933], [3.348, 5.159, 8.51], [6.572, 7.624, 13.086], [7.209, 9.273, 7.959], [2.166, 7.961, 6.219], [3.224, 1.85, 13.558], [10.385, 8.641, 9.412], [5.694, 7.737, 11.704], [1.078, 0.036, 7.695], [4.611, 9.432, 7.802], [5.838, 8.989, 8.757], [5.655, 7.423, 9.145], [9.84, 8.592, 15.791], [1.31, 9.124, 13.846], [1.074, 4.144, 22.304], [5.077, 4.076, 18.75], [2.636, 7.796, 18.682], [3.513, 0.635, 22.354], [8.115, 2.796, 18.17], [9.945, 3.736, 18.694], [1.109, 2.397, 20.347], [4.28, 2.291, 16.397], [1.073, 0.644, 22.3], [6.326, 7.638, 22.304], [-0.077, 0.387, 18.453], [4.951, 4.138, 20.83], [-0.298, 4.14, 20.828], [7.619, 5.887, 21.928], [8.004, 8.827, 17.532], [9.273, 7.091, 17.217], [9.414, 2.126, 16.844], [2.085, 5.965, 18.274], [1.309, 2.884, 15.688], [3.516, 4.137, 22.354], [4.95, 0.636, 20.832], [8.764, 0.64, 22.356], [3.767, 5.9, 17.101], [1.111, 9.388, 20.346], [6.105, 6.243, 16.13], [8.766, 4.139, 22.354], [8.98, 5.693, 15.452], [5.419, 7.74, 18.674], [9.082, 2.391, 20.538], [2.295, 3.755, 18.205], [-0.228, 3.849, 13.363], [7.617, 9.386, 21.93], [9.087, 9.392, 20.54], [3.834, 2.386, 20.541], [6.217, 9.588, 18.174], [1.777, 9.259, 16.432], [6.361, 5.889, 20.345], [9.085, 5.889, 20.535], [-0.053, 7.809, 18.666], [3.938, 2.355, 18.269], [5.435, 9.808, 16.348], [7.199, 4.833, 15.134], [7.616, 2.388, 21.931], [3.836, 9.386, 20.538], [6.362, 9.383, 20.347], [6.325, 4.141, 22.301], [1.075, 7.637, 22.298], [4.257, 6.168, 15.168], [1.112, 5.885, 20.342], [8.978, 0.032, 16.819], [6.133, 6.197, 13.667], [3.836, 5.886, 20.538], [-0.3, 0.642, 20.831], [4.96, 0.644, 18.774], [2.343, 1.025, 18.203], [5.003, 4.262, 14.58], [1.695, 9.494, 18.385], [0.778, 2.38, 17.853], [8.767, 7.637, 22.351], [7.572, 0.834, 18.105], [-0.298, 7.638, 20.826], [4.954, 7.636, 20.831], [2.366, 5.886, 21.926], [2.366, 2.388, 21.929], [3.516, 7.636, 22.355], [5.914, 5.881, 18.12], [2.367, 9.385, 21.928], [6.359, 2.387, 20.348], [6.322, 0.637, 22.301], [3.364, 3.18, 14.985], [5.812, 4.404, 12.727], [2.528, 5.09, 14.674], [0.438, 4.897, 15.101], [7.105, 3.694, 16.768], [1.211, 1.658, 11.95], [8.614, 0.032, 13.691], [7.892, 5.995, 18.071], [0.579, 1.839, 13.845]]}, "run_times": ["melt and quench of 2 cells with the learned potential PET-MAD, 64 runs (152 atoms): 3,425 to 6,943 s each on 4 vCPUs (AMD EPYC, Intel Xeon).", "r²SCAN relaxation, 128 runs (152 atoms): 103 to 882 s each on 16 vCPUs (AMD EPYC, Intel Xeon).", "HSE06 single point, 4 runs (152 atoms): 341 to 690 s each on 16 vCPUs (AMD EPYC, Intel Xeon)."]}